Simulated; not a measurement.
{"formula": "LiB3O5", "space_group": "Pna2_1", "property": "lattice thermal conductivity", "of": {"temperature_K": 300}, "method": {"name": "the phonons' Boltzmann equation with three-phonon, four-phonon and isotope scattering, and wave-like tunnelling between branches, on forces from r²SCAN", "program": "The DFT code, phono3py 4.13 and FourPhonon 1.3, with our own scripts for the force constants", "known_error": "In our test of r²SCAN near 300 K on 44 crystals that are bonded in three dimensions, it lay typically 13% above single crystals' measured values and 50% above polycrystals', and one in ten was off by a factor of 2."}, "notes": ["The conductivity is a mean over directions, for the perfect lattice as it is at 0 K, whether or not that survives to this temperature.", "The force constants were fitted to the forces in 70 randomly displaced supercells, with Born charges found by perturbation theory with r²SCAN.", "The strongest bonds set the cubic forces' share, which says little of a loosely held atom.", "The carriers' medians are weighted by the heat that each mode carries, and that of the free path needn't be the product of the other two. These medians follow whichever modes still carry the heat, so more scattering can raise them.", "Branches are counted from the lowest at each wavevector.", "The phonons' mesh has 175 wavevectors, and a listed mode's share of the heat is that of all its equivalent wavevectors together. The modes nearest Γ also stand for the longer waves that the mesh misses, so their shares, and those of the lowest frequencies, depend on the mesh.", "Tunnelling between branches is in the conductivity, and is left out of the shares of the heat and of the medians.", "An element's sites are numbered in the order in which the structure lists them.", "Wavevectors q are in the reciprocal axes of the conventional cell.", "The remaining notes are on the crystal's structure and ground state.", "The gap in r²SCAN is typically 20 to 30% too narrow, by our tests."], "values": {"conductivity_W_per_m_K": 5.7, "conductivity_by_axis_W_per_m_K": {"a": 4.9, "b": 5.2, "c": 6.9}, "isotopically_pure_conductivity_W_per_m_K": 5.8, "conductivity_in_100_nm_grains_W_per_m_K": 4.1, "conductivity_by_axis_within_one_100_nm_grain_W_per_m_K": {"a": 3.5, "b": 3.5, "c": 5.1}, "frequency_below_which_heat_is_carried_in_100_nm_grains_cm-1": {"50%": 94, "90%": 405}, "percent_of_heat_by_the_lowest_three_branches_in_100_nm_grains": 60, "lattice_thermal_diffusivity_mm2_per_s": 2.3, "isochoric_heat_capacity_MJ_per_m3_K": 2.42, "heat_carriers": {"median_free_path_nm": 30, "median_speed_km_per_s": 3.9, "median_lifetime_ps": 6.8, "percent_of_heat_capacity_that_carries_half_the_heat": 0.67}, "frequency_below_which_heat_is_carried_cm-1": {"50%": 72, "90%": 259}, "percent_of_heat_by_frequency_cm-1": {"0 to 100": 66, "100 to 200": 21, "200 to 300": 4, "300 to 400": 2, "400 to 500": 1, "500 to 600": 3, "over 600": 3}, "percent_of_heat_by_branch": {"1": 30, "2": 24, "3": 16, "4": 3, "5": 3, "6": 2, "7 to 108": 21}, "modes_that_carry_the_most_heat": [{"branch": 2, "at": "q = (0, 1/5, 0)", "equivalent_wavevectors": 2, "frequency_cm-1": 48, "speed_km_per_s": 4.6, "lifetime_ps": 41, "percent_of_heat": 4.9}, {"branch": 1, "at": "q = (0, 0, 1/7)", "equivalent_wavevectors": 2, "frequency_cm-1": 49, "speed_km_per_s": 5.1, "lifetime_ps": 28, "percent_of_heat": 4.3}, {"branch": 1, "at": "q = (1/5, 0, 0)", "equivalent_wavevectors": 2, "frequency_cm-1": 32, "speed_km_per_s": 4.0, "lifetime_ps": 55, "percent_of_heat": 4.1}, {"branch": 3, "at": "q = (0, 0, 1/7)", "equivalent_wavevectors": 2, "frequency_cm-1": 65, "speed_km_per_s": 6.8, "lifetime_ps": 15, "percent_of_heat": 4.0}, {"branch": 2, "at": "q = (1/5, 0, 1/7)", "equivalent_wavevectors": 4, "frequency_cm-1": 58, "speed_km_per_s": 4.5, "lifetime_ps": 20, "percent_of_heat": 3.7}, {"branch": 1, "at": "q = (0, 1/5, 0)", "equivalent_wavevectors": 2, "frequency_cm-1": 37, "speed_km_per_s": 4.0, "lifetime_ps": 36, "percent_of_heat": 3.3}, {"branch": 2, "at": "q = (1/5, 1/5, 0)", "equivalent_wavevectors": 4, "frequency_cm-1": 67, "speed_km_per_s": 5.2, "lifetime_ps": 11, "percent_of_heat": 2.7}, {"branch": 1, "at": "q = (1/5, 1/5, 0)", "equivalent_wavevectors": 4, "frequency_cm-1": 49, "speed_km_per_s": 3.8, "lifetime_ps": 19, "percent_of_heat": 2.5}], "heat_capacity_weighted_anharmonic_linewidth_percent_of_frequency": 1.6, "cubic_forces_at_classical_thermal_displacements_percent_of_harmonic": 12, "four_phonon_percent_of_heat_carrying_phonons_scattering": 9, "tunnelling_percent_of_conductivity": 11}, "measured": ["Measured: thermal conductivity 3.5 W/(m K) (single crystal, direction-dependent).", "Measured: thermal conductivity 3.5 W/(m K) (single crystal)."], "structure": {"cell": {"a": 8.383, "b": 7.346, "c": 5.188}, "sites": [["Li", "4a", 0.0826, 0.0685, 0], ["B", "4a", 0.0093, 0.6647, 0.1368], ["B", "4a", 0.1575, 0.7486, 0.7591], ["B", "4a", 0.195, 0.4422, 0.9407], ["O", "4a", 0.0589, 0.7986, 0.963], ["O", "4a", 0.0854, 0.5033, 0.1412], ["O", "4a", 0.1164, 0.2941, 0.7934], ["O", "4a", 0.1601, 0.8733, 0.5637], ["O", "4a", 0.2405, 0.5901, 0.7596]], "relaxed_in": "r²SCAN", "starting_structure": "a measured one from the Crystallography Open Database"}, "ground_state": {"method": "r²SCAN", "program": "dft", "energy_above_hull_meV_per_atom": 0, "magnetic_order": "none"}, "notes_on_the_results": {"notes": ["The conductivity would be 10% higher without four-phonon scattering, and unchanged in the relaxation-time approximation.", "Our own correction for the longest sound waves, which phono3py's mesh samples poorly, gives 17% of the conductivity.", "The grains' walls are taken to scatter every phonon. The conductivity in grains includes 0.60 W/(m K) of tunnelling, which was calculated again with the walls' scattering added to the modes' widths. The values by axis within one grain include tunnelling.", "Tunnelling isn't calculated again for the mean values without four-phonon scattering and with one isotope of each element, but is held at 0.60 W/(m K).", "By the fitted force constants, the lowest optical mode at Γ is 115 cm⁻¹, with 75% of its kinetic energy on O (25% on O2 and 21% on O3) and 23% on B (11% on B1); and the lowest mode of the waves that double the cell, at q = (0, 0, 1/2), is 71 cm⁻¹, with 72% of its kinetic energy on O (23% on O4 and 14% on O5) and 24% on B. A mode can be low because its atoms are heavy, so these shares needn't show which atom is held most loosely.", "A separate calculation of its harmonic spectrum, by frozen waves, found no imaginary mode at its own wavevectors."]}, "run_times": {"this_property": ["Drawing of randomly displaced supercells: 6 s on 4 vCPUs (AMD EPYC).", "r²SCAN single point, 74 runs: from 7 s (108 atoms, 4 k-points) to 22 s (180 atoms, 6 k-points) on 16 vCPUs (AMD EPYC), summing to 15 min.", "r²SCAN DFPT permittivity and Born charges with their ground state (36 atoms, 45 k-points, further k-points of its own for the field's response): 17 s on 16 vCPUs (AMD EPYC).", "phono3py and FourPhonon, phonon Boltzmann transport with three-phonon scattering and randomly sampled four-phonon processes, after a fit of force constants to given forces (36 atoms, 175 three-phonon q-points): 11 min on 16 vCPUs (AMD EPYC).", "Together these used 7.0 vCPU-hours."]}}